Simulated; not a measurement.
{"formula": "AgIn4AlSe8", "space_group": "P-42m", "property": "effective masses", "method": {"name": "r²SCAN+rVV10 without spin–orbit coupling or phonons, as the bare bands' conductivity masses, averaged over each edge's carriers at 300 K", "program": "The DFT code and BoltzTraP2 26.3.1"}, "notes": ["A carrier's mass is the harmonic mean over directions.", "The distance to the next band is the least at one k-point, among the states within 0.1 eV of the edge.", "Spin–orbit coupling splits a degenerate valence top, and can make the holes' density-of-states mass lighter.", "The remaining notes are on the crystal's structure and ground state.", "r²SCAN+rVV10 puts Cu's and Ag's filled d levels too high, so such a compound's gap is typically 0.6 to 1.1 eV too narrow, and can close."], "caution": "Some of these results are doubtful; see the notes after them.", "values": {"electron_mass_mₑ": 0.17, "electron_masses_by_direction_mₑ": {"in the ab plane": 0.15, "along c": 0.2}, "electron_density_of_states_mass_mₑ": 0.16, "effective_density_of_conduction_states_at_300_K_per_cm3": 1.6e+18, "conduction_bottom_at": "Γ", "distance_to_the_next_conduction_band_eV": 1.04, "hole_mass_mₑ": 1.3, "hole_masses_by_direction_mₑ": {"in the ab plane": 0.89, "along c": 36}, "hole_density_of_states_mass_mₑ": 4.5, "effective_density_of_valence_states_at_300_K_per_cm3": 2.4e+20, "valence_top_at": "A", "distance_to_the_next_valence_band_eV": 0.0}, "structure": {"cell": {"a": 5.8, "c": 11.512}, "sites": [["Ag", "1a", 0, 0, 0], ["In", "4m", 0, 0.5, 0.2527], ["Al", "1b", 0.5, 0.5, 0.5], ["Se", "4n", 0.2423, 0.2423, 0.3992], ["Se", "4n", 0.2727, 0.2727, 0.8792]], "relaxed_in": "r²SCAN+rVV10", "starting_structure": "a calculated one, made by putting other elements into a structure from the Materials Project or the Crystallography Open Database and relaxing it with the learned potential PET-OMat"}, "ground_state": {"method": "r²SCAN+rVV10", "program": "dft", "energy_above_hull_meV_per_atom": 12, "magnetic_order": "none"}, "notes_on_the_results": {"notes": ["Two bands meet at the valence top, to within 5 meV.", "The gap of these bands, 0.80 eV, is well under HSE06's with spin–orbit coupling, 1.35, so a light band's mass is probably too light."], "on_the_method": {"known_error": "These bands' gap is far from HSE06's, which our tests don't cover, and a light band's mass can then be off by a factor of two or more."}}, "run_times": {"this_property": ["r²SCAN+rVV10 single point with band energies, 6 runs (14 atoms, 64 k-points): from 12 s (bands at 24 k-points) to 55 s (bands at 320 k-points) on 16 vCPUs (AMD EPYC), summing to 3.7 min.", "BoltzTraP2, band interpolation and Boltzmann transport (14 atoms, 3 bands, 607 irreducible k-points): 11 s on 4 vCPUs (AMD EPYC).", "Together these used 59 vCPU-minutes."]}}